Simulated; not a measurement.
{"formula": "C24H28LiN8PrS4", "space_group": "I-4", "property": "band gap under pressure", "method": {"name": "r²SCAN+rVV10, from cells of slightly less and more volume with the shape and atoms relaxed, at 0 K", "program": "our DFT code", "known_error": "In our tests of r²SCAN on nine mostly stiff crystals without moments, the gap's dE/d ln V was on average 1.0 eV from the measured one and its dE/dP 7 meV per GPa, though a soft crystal's error per GPa can be many times that; none of those tests used our PAW files with 4f in the core."}, "notes": ["With 4f held in the core, the band edges are those of the other electrons, and the real crystal may have a 4f level between them.", "The remaining notes are on the crystal's structure and ground state.", "Pr is calculated as trivalent, with its 4f electrons held in the core, so their moment and levels are left out. Its PAW file is pslibrary's, regenerated with an added f projector that was set by agreement with VASP.", "The gap in r²SCAN+rVV10 is usually too narrow, but the 4f levels that are left out, above all Pr's and Tb's, can really lie inside a wide gap, and make the real one narrower still."], "caution": "Some of these results are doubtful; see the notes after them.", "structure": {"cell": {"a": 10.657, "c": 12.724}, "sites": [["Li", "2a", 0, 0, 0], ["Pr", "2c", 0, 0.5, 0.25], ["C", "8g", 0.0277, 0.1509, 0.7981], ["C", "8g", 0.063, 0.1599, 0.6932], ["C", "8g", 0.1006, 0.8092, 0.8298], ["C", "8g", 0.0824, 0.7746, 0.1595], ["C", "8g", 0.1113, 0.78, 0.4477], ["C", "8g", 0.1176, 0.8189, 0.3356], ["N", "8g", 0.0815, 0.7369, 0.2616], ["N", "8g", 0.1064, 0.1071, 0.872], ["H", "8g", -0.0024, 0.1941, 0.635], ["H", "8g", 0.0241, 0.729, 0.4624], ["H", "8g", 0.1292, 0.849, 0.9047], ["H", "8g", 0.1017, 0.7073, 0.8398], ["H", "8g", 0.1669, 0.1689, 0.2308], ["H", "8g", 0.1187, 0.8617, 0.4988], ["H", "8g", 0.1878, 0.7156, 0.467], ["S", "8g", 0.0467, 0.6604, 0.0687]], "relaxed_in": "r²SCAN+rVV10", "starting_structure": "a measured one from the Crystallography Open Database"}, "values": {"gap_slope_with_pressure_meV_per_GPa": -64.6, "gap_slope_with_log_volume_eV": 1.06, "least_direct_gap_slope_with_log_volume_eV": 1.06, "hydrostatic_bulk_modulus_GPa": 16.4}, "ground_state": {"method": "r²SCAN+rVV10", "program": "our DFT code", "energy_above_hull_meV_per_atom": 163, "band_gap_eV": 2.62, "magnetic_order_without_4f_moments": "none"}, "notes_on_the_results": {"notes": ["With 2% less and more volume (steps of 0.02 in ln V), and the shape and atoms relaxed, the pressure changes by +0.35 and −0.31 GPa, which is a bulk modulus of 16.4 GPa. Each 1% of volume changes a by 0.28% and c by 0.43%.", "The r²SCAN+rVV10 gap changes by −23 meV when squeezed and by +20 meV when stretched, so dE/d ln V is 1.06 eV and dE/dP is −64.6 meV per GPa.", "The gap stays direct, so the least direct gap has nearly the same slope.", "Its elastic constants didn't settle whether the structure is mechanically stable, and these results are for it with its symmetry kept.", "The remaining notes are on the crystal's structure and ground state.", "The crystal's relaxation moved far from the starting structure.", "Its volume ends 12% smaller and its cell's c ends 8% shorter than in the measured structure from which it began, which is beyond the usual error."]}, "run_times": {"this_property": ["Our DFT code, r²SCAN+rVV10 relaxation in a fixed cell, 7 runs (66 atoms, 4×4×4 k-mesh): from 45 s (4 steps) to 1.8 min (10 steps) on 16 vCPUs (AMD EPYC), summing to 7.4 min.", "Our DFT code, r²SCAN+rVV10 single point with band energies, 3 runs (66 atoms, 16 k-points, bands at 29 k-points): 25 to 31 s each on 16 vCPUs (AMD EPYC), summing to 83 s.", "Together these used 2.3 vCPU-hours."]}}